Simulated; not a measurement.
{"material": "amorphous SiO₂/largely crystalline HfO₂ with an oxide layer of In", "family": "dipole layers between amorphous silica and largely crystalline hafnia", "design": {"dopant": "In", "codopant": null, "share": 50}, "added_cations_1e14_per_cm2": {"In": 7.26}, "method": "Learned potentials made this structure. NEP89 quenched the two films, and PET-MAD relaxed them, and then, with every mass set to 25 u, melted the middle of the stack at 5000 K, held it at 3200 K for 4.5 ps, cooled it to 1400 K in 9 ps and then to 100 K, and relaxed it. r²SCAN at 500 eV (PAW, Γ point, dipole correction) then relaxed it for up to 12 steps, towards 0.12 eV/Å. Atoms tagged 0 stayed where the potentials put them, and those tagged 2 moved as one body. The undoped stacks' and crystalline oxides' values were calculated beforehand in the DFT code, with the same PAW files. A threshold shift is the vacuum step of a blank, which is the same stack with a layer of HfO₂, less this stack's.", "check_against_measurements": "This method missed its check: for six elements, differences between mean shifts were 0.32 V off, where 0.25 was allowed and predicting no change gives 0.44. That supports a large change's direction, and not its size. The other quantities are unchecked. No measured shift was compared for In.", "limits": "There is no silicon channel, gate metal or fixed charge, and the layer was put at the interface by hand. The potentials have no explicit long-range electrostatics. PET-MAD's energies favour large dipoles more than r²SCAN's do, so it probably exaggerates differences between layers. The slab's free faces can set its gap. The melt's height is fixed by an assumed volume for each oxide, which the added thickness mostly repeats.", "note": "This is one small glass. Its step scatters from glass to glass by 0.6 to 1.2 V, depending on the layer, so only the mean of many is a prediction. A state's shares are as the DFT code divides it among the atoms, and another division would give other shares.", "zero_of_the_shifts": "The blank only adds HfO₂ to HfO₂, which should shift nothing, yet its vacuum step lies 0.26 ± 0.05 V from that of the stack with no layer, for an unknown cause. So the zero of these shifts is unsure by about that much, and those from the blank were mostly more negative than the measured ones. This layer's mean shift is negative from the blank and positive from the stack with no layer, so the calculation doesn't show which way it moves a threshold.", "threshold_shift_of_all_cells_V": {"mean": -0.026, "standard_error": 0.066, "cells": 124, "mean_from_the_stack_with_no_layer": 0.25}, "r2SCAN": {"vacuum_step_hafnia_less_silica_eV": -2.172, "slab_gap_eV": 2.836, "highest_filled_state_shares": {"O": 0.96, "Si": 0.03, "Hf": 0.0, "In": 0.01}, "lowest_empty_state_shares": {"O": 0.55, "Si": 0.07, "Hf": 0.03, "In": 0.35}, "threshold_shift_V": 0.75, "largest_force_left_eV_per_angstrom": 0.173, "dopants": {"In": {"effective_coordination_number": 4.41, "oxygen_bond_angstrom": 2.113, "share_of_its_oxygens_on_Si": 0.73, "share_of_its_oxygens_on_Hf": 0.37}}, "Si_O_Si_bridges": 36, "oxygens_on_one_Si": 24, "O_O_bonds": 0}, "structure_from_the_learned_potentials": {"cell_angstrom": [10.5, 10.5, 29.0], "elements": "O O Si O O O O O O Si Si O Si Si Si O O O Si O O O Si O O O Si Si O O Si O O O Si O Si O O Si O O O O O Si O Si O Si Si O O Si Si Si O O O O O Si O O O O Si Si O O O O Hf Hf O Hf O O Hf O Hf O O Hf Hf O Hf O Hf O O O O O O Hf O O O O O Hf O Hf O O Hf Hf O O Hf O O O O O O O O O Hf O O O O Hf O O Hf Hf Hf O O Hf O Hf Hf O O O O O Hf O O In O O O In O O O In O O In O In In O In In O", "tags": "10000100011111010100010000011110100100011101110110011100100100010010101011121212111122212122221111112211112121212221212212112212111122222222112211111111111111111111", "positions_angstrom": [[5.169, 4.204, 10.143], [2.27, 1.735, 8.393], [4.449, 5.534, 6.196], [8.019, 7.15, 5.203], [8.524, 3.012, 6.427], [9.87, 7.146, 12.952], [5.318, 6.712, 5.455], [0.569, 9.319, 8.643], [6.514, 10.289, 7.693], [2.583, 0.775, 9.666], [4.521, 9.44, 16.639], [5.926, 8.314, 9.767], [2.239, 3.837, 16.601], [1.039, 0.26, 13.206], [6.81, 8.898, 8.511], [10.231, 7.845, 16.229], [5.598, 1.404, 5.83], [8.327, 9.084, 9.129], [6.651, 0.181, 6.095], [6.735, 7.722, 7.401], [9.37, 0.597, 7.847], [2.206, 1.393, 12.89], [8.494, 4.187, 7.54], [1.124, 5.967, 8.319], [9.398, 8.479, 6.894], [2.342, 7.92, 7.172], [1.857, 1.486, 6.805], [0.799, 7.729, 12.316], [3.718, 1.354, 10.744], [2.173, 5.113, 17.704], [8.858, 1.994, 12.728], [7.057, 4.287, 8.24], [4.851, 6.392, 14.633], [2.818, 5.676, 6.102], [5.484, 4.293, 8.585], [1.941, 4.459, 15.169], [4.62, 2.615, 6.328], [8.17, 0.663, 5.658], [8.886, 5.684, 7.124], [6.06, 7.4, 11.168], [6.566, 8.38, 19.874], [4.715, 6.343, 11.484], [1.88, 10.378, 6.574], [10.128, 1.093, 13.414], [0.083, 4.755, 10.722], [1.14, 5.776, 9.974], [4.791, 5.529, 7.791], [6.284, 5.685, 14.979], [5.986, 8.48, 12.362], [1.972, 9.331, 7.807], [1.638, 6.504, 6.852], [2.009, 7.138, 13.199], [6.8, 1.53, 16.412], [4.043, 4.927, 11.031], [9.27, 1.555, 6.524], [6.573, 7.714, 5.781], [0.924, 7.202, 10.76], [0.367, 1.914, 6.246], [4.869, 4.063, 5.596], [7.356, 6.449, 11.051], [4.868, 2.918, 7.93], [9.285, 6.987, 6.242], [3.149, 9.836, 8.799], [6.026, 4.122, 15.165], [9.59, 3.572, 8.568], [6.321, 9.27, 5.308], [3.585, 1.996, 12.261], [9.541, 9.507, 8.15], [1.163, 0.983, 10.447], [3.066, 2.214, 6.008], [2.652, 5.199, 10.276], [0.346, 6.641, 5.85], [5.018, 4.312, 19.692], [8.601, 4.328, 19.646], [10.098, 8.488, 19.871], [3.222, 0.764, 22.26], [10.38, 3.197, 19.823], [8.472, 9.855, 21.781], [4.945, 9.575, 19.671], [6.721, 7.45, 23.794], [1.084, 9.405, 16.391], [4.815, 1.544, 13.256], [10.388, 5.788, 19.952], [10.195, 1.581, 18.387], [10.222, 6.011, 22.271], [3.218, 4.637, 23.745], [8.475, 3.347, 23.367], [4.983, 5.678, 18.192], [4.973, 8.598, 23.365], [10.373, 0.501, 20.099], [1.473, 7.127, 21.979], [4.971, 1.882, 21.974], [4.972, 7.13, 21.976], [3.22, 9.888, 23.728], [8.526, 5.678, 18.164], [8.292, 9.498, 19.72], [1.354, 2.834, 17.655], [8.628, 2.897, 18.092], [6.566, 0.478, 20.047], [4.499, 0.137, 17.836], [10.22, 7.45, 23.794], [3.222, 6.01, 22.271], [3.241, 0.483, 20.117], [1.523, 4.403, 19.675], [5.042, 2.641, 18.421], [6.871, 3.27, 19.909], [6.721, 6.014, 22.268], [6.915, 1.826, 18.434], [10.226, 2.197, 23.788], [3.456, 2.717, 16.435], [8.472, 8.601, 23.366], [8.439, 0.411, 18.353], [8.477, 4.606, 21.788], [1.476, 1.881, 21.969], [1.468, 9.853, 21.781], [9.008, 3.571, 13.022], [6.724, 9.893, 23.737], [3.302, 8.444, 19.769], [4.978, 9.854, 21.782], [10.227, 4.639, 23.745], [3.213, 1.705, 18.398], [3.222, 2.194, 23.794], [6.746, 5.726, 20.087], [1.598, 0.184, 18.091], [4.968, 4.603, 21.788], [4.972, 3.346, 23.369], [5.061, 10.151, 15.314], [6.723, 4.64, 23.739], [1.472, 9.455, 19.74], [6.72, 6.856, 18.267], [9.966, 7.15, 18.31], [3.166, 5.698, 20.147], [8.471, 7.13, 21.977], [10.224, 0.762, 22.261], [6.722, 2.2, 23.79], [1.472, 8.597, 23.365], [6.722, 0.764, 22.262], [3.225, 7.447, 23.797], [10.222, 9.891, 23.736], [8.474, 1.881, 21.974], [7.816, 9.331, 14.727], [10.201, 0.525, 16.528], [1.475, 3.346, 23.367], [1.472, 4.602, 21.786], [3.658, 3.748, 12.222], [6.203, 10.066, 13.519], [3.101, 3.161, 19.795], [8.812, 1.71, 11.163], [5.268, 8.366, 17.666], [8.764, 5.42, 12.128], [7.593, 1.325, 13.619], [1.358, 7.955, 18.198], [1.444, 10.127, 14.649], [3.093, 5.707, 14.017], [7.532, 5.994, 13.913], [0.849, 9.383, 12.318], [8.464, 0.63, 15.464], [6.929, 6.552, 16.235], [10.329, 2.559, 10.09], [8.682, 7.492, 14.793], [3.067, 8.733, 16.486], [3.276, 6.935, 18.261], [5.262, 2.269, 15.221], [8.309, 8.224, 18.099]]}, "structure_after_r2SCAN": {"cell_angstrom": [10.5, 10.5, 29.0], "elements": "O O Si O O O O O O Si Si O Si Si Si O O O Si O O O Si O O O Si Si O O Si O O O Si O Si O O Si O O O O O Si O Si O Si Si O O Si Si Si O O O O O Si O O O O Si Si O O O O Hf Hf O Hf O O Hf O Hf O O Hf Hf O Hf O Hf O O O O O O Hf O O O O O Hf O Hf O O Hf Hf O O Hf O O O O O O O O O Hf O O O O Hf O O Hf Hf Hf O O Hf O Hf Hf O O O O O Hf O O In O O O In O O O In O O In O In In O In In O", "tags": "10000100011111010100010000011110100100011101110110011100100100010010101011121212111122212122221111112211112121212221212212112212111122222222112211111111111111111111", "positions_angstrom": [[5.318, 4.281, 10.15], [2.27, 1.735, 8.393], [4.449, 5.534, 6.196], [8.019, 7.15, 5.203], [8.524, 3.012, 6.427], [10.254, 7.188, 12.751], [5.318, 6.712, 5.455], [0.569, 9.319, 8.643], [6.514, 10.289, 7.693], [2.698, 0.778, 9.648], [5.196, 9.677, 16.307], [5.903, 8.318, 9.756], [3.016, 4.125, 16.216], [1.261, 0.382, 12.783], [6.81, 8.898, 8.511], [10.922, 8.022, 15.941], [5.598, 1.404, 5.83], [8.325, 9.081, 9.136], [6.651, 0.181, 6.095], [6.735, 7.722, 7.401], [9.37, 0.597, 7.847], [2.496, 1.468, 12.774], [8.494, 4.187, 7.54], [1.124, 5.967, 8.319], [9.398, 8.479, 6.894], [2.342, 7.92, 7.172], [1.857, 1.486, 6.805], [1.12, 7.876, 12.131], [3.913, 1.342, 10.6], [2.985, 5.374, 17.364], [9.048, 2.108, 12.469], [7.057, 4.287, 8.24], [5.407, 6.774, 14.784], [2.818, 5.676, 6.102], [5.484, 4.293, 8.585], [2.71, 4.818, 14.824], [4.62, 2.615, 6.328], [8.17, 0.663, 5.658], [8.886, 5.684, 7.124], [6.176, 7.404, 11.124], [7.305, 8.652, 19.495], [4.803, 6.293, 11.662], [1.88, 10.378, 6.574], [10.36, 1.236, 13.142], [0.255, 4.813, 10.661], [1.328, 5.802, 9.927], [4.791, 5.529, 7.791], [6.82, 5.941, 14.791], [6.116, 8.464, 12.33], [1.972, 9.331, 7.807], [1.638, 6.504, 6.852], [2.369, 7.516, 13.065], [7.568, 1.823, 16.075], [4.15, 4.889, 11.043], [9.27, 1.555, 6.524], [6.573, 7.714, 5.781], [1.258, 7.255, 10.628], [0.367, 1.914, 6.246], [4.869, 4.063, 5.596], [7.434, 6.451, 10.878], [4.868, 2.918, 7.93], [9.285, 6.987, 6.242], [3.149, 9.836, 8.799], [6.518, 4.38, 14.838], [9.59, 3.572, 8.568], [6.321, 9.27, 5.308], [3.869, 2.015, 12.122], [9.541, 9.507, 8.15], [1.331, 1.059, 10.541], [3.066, 2.214, 6.008], [2.826, 5.188, 10.186], [0.346, 6.641, 5.85], [5.785, 4.517, 19.342], [9.399, 4.576, 19.297], [10.877, 8.786, 19.484], [4.019, 1.025, 21.892], [11.168, 3.46, 19.481], [9.269, 10.117, 21.414], [5.678, 9.848, 19.331], [7.518, 7.712, 23.427], [1.727, 9.648, 16.005], [5.166, 1.59, 13.002], [11.184, 6.051, 19.611], [10.978, 1.85, 18.02], [11.019, 6.273, 21.904], [4.015, 4.899, 23.377], [9.272, 3.608, 23.0], [5.8, 5.866, 17.863], [5.77, 8.86, 22.998], [11.156, 0.779, 19.74], [2.27, 7.389, 21.611], [5.768, 2.144, 21.607], [5.77, 7.391, 21.609], [4.017, 10.149, 23.36], [9.304, 5.947, 17.85], [9.048, 9.769, 19.351], [2.099, 3.142, 17.288], [9.415, 3.171, 17.744], [7.349, 0.738, 19.689], [5.235, 0.362, 17.499], [11.018, 7.711, 23.426], [4.019, 6.272, 21.904], [4.019, 0.75, 19.759], [2.303, 4.658, 19.304], [5.811, 2.86, 18.082], [7.653, 3.542, 19.55], [7.518, 6.275, 21.901], [7.7, 2.101, 18.075], [11.023, 2.458, 23.42], [4.19, 2.956, 16.075], [9.269, 8.863, 22.999], [9.209, 0.673, 17.991], [9.274, 4.867, 21.421], [2.273, 2.143, 21.602], [2.265, 10.115, 21.413], [9.184, 3.67, 12.765], [7.521, 10.155, 23.37], [4.067, 8.696, 19.456], [5.774, 10.116, 21.414], [11.024, 4.901, 23.378], [3.967, 1.977, 18.002], [4.019, 2.455, 23.427], [7.542, 5.993, 19.765], [2.348, 0.471, 17.725], [5.765, 4.865, 21.421], [5.768, 3.608, 23.002], [5.881, 10.385, 15.062], [7.52, 4.902, 23.372], [2.259, 9.733, 19.365], [7.488, 7.096, 17.997], [10.745, 7.414, 17.975], [3.962, 5.949, 19.788], [9.268, 7.392, 21.61], [11.021, 1.024, 21.894], [7.519, 2.461, 23.423], [2.269, 8.859, 22.998], [7.519, 1.026, 21.895], [4.022, 7.709, 23.43], [11.018, 10.153, 23.369], [9.27, 2.143, 21.607], [8.509, 9.482, 14.342], [10.908, 0.792, 16.188], [2.272, 3.608, 23.0], [2.269, 4.864, 21.419], [3.821, 3.697, 12.114], [6.774, 10.088, 13.235], [3.863, 3.408, 19.429], [8.954, 1.72, 10.936], [5.851, 8.517, 17.314], [8.999, 5.55, 11.912], [7.83, 1.452, 13.397], [2.164, 8.201, 17.846], [1.633, 10.135, 14.193], [3.753, 6.322, 13.79], [7.918, 6.282, 13.613], [0.994, 9.494, 11.935], [9.129, 0.757, 15.15], [7.7, 6.722, 15.977], [10.526, 2.613, 9.986], [9.27, 7.608, 14.612], [3.71, 9.161, 15.976], [4.08, 7.155, 17.932], [6.028, 2.427, 14.758], [9.054, 8.479, 17.757]]}, "run_times": ["melt and quench of 2 cells with the learned potential PET-MAD, 64 runs (164 atoms): 2,241 to 4,167 s each on 4 vCPUs (AMD EPYC, Intel Xeon).", "r²SCAN relaxation, 127 runs (164 atoms): 98 to 1,196 s each on 16 vCPUs (AMD EPYC, Intel Xeon).", "HSE06 single point, 4 runs (164 atoms): 420 to 508 s each on 16 vCPUs (AMD EPYC)."]}